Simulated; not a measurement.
{"material": "amorphous Lu₀.₉Si₀.₁O₁.₅₅ on Ge", "family": "amorphous insulators on silicon, germanium and other cubic channels", "design": {"channel": "Ge", "host": "Lu", "guest": "Si", "share": 0.1, "nitrogen": 0}, "what": "one periodic stack of amorphous Lu₀.₉Si₀.₁O₁.₅₅ and Ge(001), with two interfaces", "formula": "Lu44Ge88O92Si5", "method": "A stack is periodic, with two abrupt interfaces on Ge(001), and has no native oxide, interlayer, hydrogen or fixed charge. The insulator has just enough extra anions to take the electrons of the faces' cut bonds. The insulator was melted and quenched between the faces by the learned potential PET-MAD, with every mass set to 25 u, under restraints that keep the channel whole, its back bonds free of anions, the anions apart and the film unpolarised. Then r²SCAN relaxed it for up to about eight steps at one k-point, with the channel's inner planes held, and lined up the two sides by the potentials at their atoms. The insulator's edges are medians over 6 cells of the glass alone, which PET-MAD quenched and r²SCAN relaxed. They are from PBE0 with 1/ε∞ of exact exchange, in one snapshot of PET-MAD's zero-point and 300 K vibrations. The channel's edges are HSE06's at r²SCAN's lattice, with the valence edge raised as spin–orbit coupling raises r²SCAN's. The code is our DFT code, but for the channel's lattice and spin–orbit shift and the glass's ε∞, which are VASP's.", "check_against_measurements": {"summary": "This method failed its check, against internal photoemission from one group on 12 channels and photoemission from seven groups on silicon. Between channels, a change in the insulator's conduction edge over the channel's valence edge was 0.68 eV off (root mean square), where 0.5 was allowed and predicting no change gives 0.70. A change of insulator was 0.69 eV off for electrons, against 0.64, and 0.87 for holes, against 0.92. Without silica, both were about twice as far off as predicting no change. Against internal photoemission, the conduction edges of insulators other than silica lay 0.5 eV too low on silicon, on average, and 0.5 eV too high on germanium. Barriers for holes were 0.7 eV too high on average, and Al₂O₃'s and HfO₂'s on silicon 0.9 to 2.3 eV too high. Nine of the alloy channels weren't compared, SiGe among them. The channel's gap, which the barrier for electrons subtracts, is unchecked, as are the density, the permittivity and the bonds.", "properties": {}}, "caveats": ["The potential feels no long-range field, and it sets where the ions near the interface end up, and so the interface's dipole. Melting eight pairs again in r²SCAN moved their mean barriers by up to 0.7 eV, and the standard errors leave that out.", "A stack has a gap if r²SCAN gives it over 0.3 eV at its one k-point. The others are averaged in, and the mean is unsound if they are the majority.", "By our own rule, a cell is partly crystallised if its cations' strongest Bragg peak is over half a perfect crystal's. Glassy ones have 0.15 to 0.4 of it, and some lie between.", "The hybrid's gaps of these glasses can miss those of real films by about 2 eV either way. Silica's is 9.9 eV against a measured 8.9 (Afanas'ev and Stesmans, 2000)."], "this_stack": {"electron_barrier_ev": 2.593, "hole_barrier_ev": 2.668, "r2scan_gap_at_one_k_point_ev": 0.198}, "mean_of_all_stacks": {"electron_barrier_ev": 2.788, "hole_barrier_ev": 2.473, "percent_with_a_gap": 80.0}, "partly_crystallised": false, "strongest_bragg_peak_of_the_cations": 0.466, "mean_atom_of_the_channel_faces": {"bonds_to_insulator_anions": 2.062, "bonds_to_insulator_cations": 0.0, "bonds_along_the_face": 0.125, "share_with_under_four_bonds": 0.0}, "largest_force_left_ev_angstrom": 0.093, "quench_ps": 14.1, "structure_from_learned_potential": {"lattice_angstrom": [[11.361, 0.0, 0.0], [0.0, 11.361, 0.0], [0.0, 0.0, 31.329]], "sites_fractional": [["Ge", 0.0101, 0.0051, 0.4583], ["Ge", 0.2103, 0.2297, 0.4527], ["Ge", 0.0236, 0.5305, 0.4542], ["Ge", 0.2458, 0.739, 0.4521], ["Ge", 0.5126, 0.0518, 0.4701], ["Ge", 0.7555, 0.2528, 0.4676], ["Ge", 0.5565, 0.5367, 0.4542], ["Ge", 0.7003, 0.7122, 0.4481], ["Ge", 0.1165, 0.377, 0.407], ["Ge", 0.3786, 0.1357, 0.4107], ["Ge", 0.1308, 0.8805, 0.4088], ["Ge", 0.3811, 0.6138, 0.4114], ["Ge", 0.6382, 0.3722, 0.4097], ["Ge", 0.8655, 0.1211, 0.4128], ["Ge", 0.607, 0.8855, 0.4133], ["Ge", 0.8718, 0.6297, 0.4073], ["Ge", 0.9903, 0.2458, 0.3642], ["Ge", 0.2565, 0.0051, 0.3642], ["Ge", 0.0024, 0.7548, 0.3636], ["Ge", 0.2517, 0.4972, 0.3638], ["Ge", 0.5027, 0.2568, 0.3637], ["Ge", 0.745, 0.9951, 0.3654], ["Ge", 0.4957, 0.7513, 0.3647], ["Ge", 0.7539, 0.4992, 0.3624], ["Ge", 0.125, 0.125, 0.3173], ["Ge", 0.375, 0.375, 0.3173], ["Ge", 0.125, 0.625, 0.3173], ["Ge", 0.375, 0.875, 0.3173], ["Ge", 0.625, 0.125, 0.3173], ["Ge", 0.875, 0.375, 0.3173], ["Ge", 0.625, 0.625, 0.3173], ["Ge", 0.875, 0.875, 0.3173], ["Ge", 0.0, 0.0, 0.272], ["Ge", 0.25, 0.25, 0.272], ["Ge", 0.0, 0.5, 0.272], ["Ge", 0.25, 0.75, 0.272], ["Ge", 0.5, 0.0, 0.272], ["Ge", 0.75, 0.25, 0.272], ["Ge", 0.5, 0.5, 0.272], ["Ge", 0.75, 0.75, 0.272], ["Ge", 0.125, 0.375, 0.2266], ["Ge", 0.375, 0.125, 0.2266], ["Ge", 0.125, 0.875, 0.2266], ["Ge", 0.375, 0.625, 0.2266], ["Ge", 0.625, 0.375, 0.2266], ["Ge", 0.875, 0.125, 0.2266], ["Ge", 0.625, 0.875, 0.2266], ["Ge", 0.875, 0.625, 0.2266], ["Ge", 0.0, 0.25, 0.1813], ["Ge", 0.25, 0.0, 0.1813], ["Ge", 0.0, 0.75, 0.1813], ["Ge", 0.25, 0.5, 0.1813], ["Ge", 0.5, 0.25, 0.1813], ["Ge", 0.75, 0.0, 0.1813], ["Ge", 0.5, 0.75, 0.1813], ["Ge", 0.75, 0.5, 0.1813], ["Ge", 0.125, 0.125, 0.136], ["Ge", 0.375, 0.375, 0.136], ["Ge", 0.125, 0.625, 0.136], ["Ge", 0.375, 0.875, 0.136], ["Ge", 0.625, 0.125, 0.136], ["Ge", 0.875, 0.375, 0.136], ["Ge", 0.625, 0.625, 0.136], ["Ge", 0.875, 0.875, 0.136], ["Ge", 0.9956, 0.0043, 0.0895], ["Ge", 0.2483, 0.2531, 0.0911], ["Ge", 0.0037, 0.496, 0.0894], ["Ge", 0.2507, 0.7505, 0.0861], ["Ge", 0.4996, 0.9968, 0.0879], ["Ge", 0.7474, 0.2512, 0.0877], ["Ge", 0.4955, 0.5022, 0.0909], ["Ge", 0.7503, 0.7465, 0.0884], ["Ge", 0.1118, 0.3574, 0.0436], ["Ge", 0.3697, 0.1269, 0.0456], ["Ge", 0.121, 0.8848, 0.0425], ["Ge", 0.3778, 0.618, 0.0403], ["Ge", 0.6108, 0.3749, 0.0444], ["Ge", 0.8715, 0.1248, 0.0407], ["Ge", 0.6185, 0.863, 0.0416], ["Ge", 0.8741, 0.6135, 0.0428], ["Ge", 0.9959, 0.2243, 0.9829], ["Ge", 0.228, 0.0313, 0.998], ["Ge", 0.9811, 0.7659, 0.9997], ["Ge", 0.257, 0.4733, 0.9995], ["Ge", 0.4725, 0.2631, 0.9969], ["Ge", 0.7553, 0.9776, 0.9972], ["Ge", 0.5237, 0.7134, 0.9918], ["Ge", 0.7286, 0.4974, 0.9968], ["Lu", 0.2464, 0.7108, 0.6949], ["O", 0.7586, 0.4061, 0.9523], ["O", 0.4874, 0.2492, 0.8168], ["O", 0.8215, 0.6977, 0.7208], ["Si", 0.2953, 0.4787, 0.6205], ["Lu", 0.0359, 0.6517, 0.6069], ["O", 0.284, 0.7796, 0.8733], ["O", 0.6453, 0.6168, 0.9699], ["Lu", 0.409, 0.8922, 0.5392], ["O", 0.3162, 0.1657, 0.8853], ["Lu", 0.7698, 0.7402, 0.66], ["O", 0.353, 0.3556, 0.9746], ["Lu", 0.2889, 0.5734, 0.8844], ["O", 0.723, 0.8553, 0.7882], ["O", 0.4036, 0.5427, 0.5983], ["O", 0.0851, 0.2542, 0.876], ["O", 0.2318, 0.2471, 0.6872], ["O", 0.4959, 0.9543, 0.8607], ["O", 0.0794, 0.9647, 0.6192], ["O", 0.0444, 0.3839, 0.6983], ["Lu", 0.4332, 0.2118, 0.6362], ["Lu", 0.1997, 0.2982, 0.9249], ["Lu", 0.5533, 0.6334, 0.5838], ["Lu", 0.2088, 0.2354, 0.8269], ["O", 0.37, 0.0706, 0.6803], ["O", 0.7153, 0.5333, 0.5671], ["O", 0.7818, 0.1249, 0.8664], ["O", 0.5687, 0.9724, 0.5162], ["O", 0.7777, 0.0595, 0.5826], ["O", 0.3251, 0.1616, 0.7567], ["O", 0.298, 0.9638, 0.9567], ["O", 0.7047, 0.015, 0.9465], ["O", 0.9369, 0.9239, 0.7464], ["O", 0.8574, 0.3376, 0.7977], ["O", 0.0681, 0.7793, 0.8105], ["Lu", 0.9352, 0.7294, 0.5103], ["O", 0.8901, 0.8736, 0.8691], ["O", 0.2061, 0.83, 0.7432], ["Lu", 0.0777, 0.7967, 0.8774], ["O", 0.6208, 0.1747, 0.4849], ["Lu", 0.4996, 0.5351, 0.6898], ["O", 0.5532, 0.0549, 0.6226], ["O", 0.6501, 0.0767, 0.797], ["O", 0.1423, 0.0493, 0.7165], ["O", 0.2727, 0.9827, 0.8174], ["O", 0.2781, 0.9804, 0.5765], ["Lu", 0.0013, 0.5306, 0.9261], ["O", 0.4895, 0.7214, 0.8091], ["O", 0.3691, 0.0551, 0.4969], ["O", 0.1403, 0.3716, 0.7856], ["O", 0.3059, 0.5209, 0.6715], ["Lu", 0.109, 0.9639, 0.7802], ["O", 0.6651, 0.3175, 0.7508], ["O", 0.659, 0.4792, 0.8235], ["O", 0.8628, 0.9156, 0.6497], ["O", 0.8573, 0.8571, 0.9811], ["O", 0.4954, 0.8084, 0.594], ["Lu", 0.9838, 0.2693, 0.7589], ["O", 0.7453, 0.4019, 0.4918], ["O", 0.2129, 0.3024, 0.5021], ["O", 0.0606, 0.7249, 0.6697], ["O", 0.8023, 0.4092, 0.702], ["Lu", 0.9689, 0.5628, 0.7051], ["O", 0.6553, 0.3205, 0.565], ["O", 0.4061, 0.4335, 0.7495], ["O", 0.9813, 0.5084, 0.5079], ["Si", 0.7413, 0.2639, 0.706], ["O", 0.6477, 0.8888, 0.6917], ["Lu", 0.2685, 0.1611, 0.5458], ["Lu", 0.758, 0.4881, 0.7659], ["Lu", 0.4507, 0.0493, 0.8025], ["O", 0.2902, 0.5976, 0.8139], ["Lu", 0.8882, 0.7677, 0.7813], ["O", 0.0961, 0.5887, 0.8726], ["O", 0.4362, 0.1911, 0.5695], ["O", 0.9133, 0.1603, 0.9398], ["Lu", 0.6976, 0.2572, 0.8201], ["Si", 0.6675, 0.4335, 0.534], ["O", 0.8754, 0.2154, 0.5014], ["Lu", 0.1048, 0.5621, 0.8026], ["Lu", 0.3153, 0.796, 0.7985], ["O", 0.7588, 0.7345, 0.4992], ["O", 0.6369, 0.1426, 0.7073], ["O", 0.8475, 0.1719, 0.7248], ["O", 0.111, 0.9763, 0.8845], ["Si", 0.1983, 0.8913, 0.6053], ["O", 0.1085, 0.6638, 0.4692], ["O", 0.8837, 0.5885, 0.6429], ["O", 0.0301, 0.3597, 0.9554], ["Lu", 0.9987, 0.3196, 0.5349], ["Lu", 0.2264, 0.4138, 0.7249], ["O", 0.4399, 0.7261, 0.6976], ["O", 0.205, 0.514, 0.947], ["Lu", 0.4805, 0.5352, 0.8035], ["Lu", 0.0974, 0.3185, 0.6318], ["Lu", 0.6987, 0.9513, 0.85], ["O", 0.5954, 0.5825, 0.7469], ["O", 0.3306, 0.78, 0.4953], ["Lu", 0.8158, 0.7704, 0.918], ["O", 0.9416, 0.3774, 0.5961], ["O", 0.5505, 0.5061, 0.5125], ["Lu", 0.7813, 0.4285, 0.6251], ["Lu", 0.7431, 0.0094, 0.7439], ["O", 0.4848, 0.5583, 0.8792], ["O", 0.2704, 0.8572, 0.6488], ["Lu", 0.0303, 0.9104, 0.6839], ["O", 0.7493, 0.2497, 0.6524], ["O", 0.9281, 0.5767, 0.7764], ["O", 0.91, 0.7649, 0.5737], ["O", 0.0115, 0.7199, 0.945], ["Lu", 0.9255, 0.953, 0.5781], ["O", 0.0519, 0.1344, 0.8033], ["O", 0.147, 0.5826, 0.7347], ["O", 0.1557, 0.5055, 0.6105], ["O", 0.8408, 0.5931, 0.8998], ["O", 0.5061, 0.3448, 0.6759], ["Lu", 0.9754, 0.1037, 0.8757], ["Lu", 0.6733, 0.5064, 0.8909], ["O", 0.1021, 0.2084, 0.5761], ["Lu", 0.5749, 0.7756, 0.7487], ["O", 0.2962, 0.3869, 0.8721], ["Lu", 0.4897, 0.2684, 0.7387], ["Lu", 0.7229, 0.0581, 0.6474], ["O", 0.4559, 0.7547, 0.9455], ["Lu", 0.4913, 0.7622, 0.8794], ["O", 0.9705, 0.9217, 0.5053], ["O", 0.1173, 0.112, 0.4753], ["O", 0.4515, 0.9093, 0.7609], ["Si", 0.2642, 0.1226, 0.7102], ["Lu", 0.3001, 0.9779, 0.8902], ["Lu", 0.4639, 0.8999, 0.657], ["Lu", 0.6147, 0.1325, 0.5571], ["O", 0.6687, 0.7811, 0.8818], ["O", 0.2924, 0.3368, 0.6147], ["O", 0.6472, 0.319, 0.883], ["O", 0.631, 0.609, 0.6449], ["O", 0.5337, 0.2226, 0.9476], ["O", 0.1603, 0.7741, 0.58], ["Lu", 0.7271, 0.2023, 0.9287], ["O", 0.1412, 0.1526, 0.9726], ["Lu", 0.4574, 0.2891, 0.883]]}, "structure_after_r2scan": {"lattice_angstrom": [[11.361, 0.0, 0.0], [0.0, 11.361, 0.0], [0.0, 0.0, 31.329]], "sites_fractional": [["Ge", 0.0109, 0.0046, 0.458], ["Ge", 0.2119, 0.2297, 0.4536], ["Ge", 0.0251, 0.5299, 0.4543], ["Ge", 0.2453, 0.7401, 0.4528], ["Ge", 0.5132, 0.0562, 0.4712], ["Ge", 0.7627, 0.2514, 0.4681], ["Ge", 0.5594, 0.5374, 0.4549], ["Ge", 0.7014, 0.7122, 0.4485], ["Ge", 0.1183, 0.3766, 0.4077], ["Ge", 0.3787, 0.1362, 0.4117], ["Ge", 0.1309, 0.8795, 0.4078], ["Ge", 0.3814, 0.6143, 0.4117], ["Ge", 0.6338, 0.3748, 0.4083], ["Ge", 0.8679, 0.1203, 0.4108], ["Ge", 0.6073, 0.885, 0.4139], ["Ge", 0.8724, 0.6283, 0.4078], ["Ge", 0.9923, 0.2474, 0.364], ["Ge", 0.2571, 0.0059, 0.3643], ["Ge", 0.0011, 0.7536, 0.3638], ["Ge", 0.2523, 0.4975, 0.3641], ["Ge", 0.502, 0.2549, 0.3637], ["Ge", 0.7428, 0.9943, 0.3651], ["Ge", 0.4973, 0.7516, 0.3649], ["Ge", 0.7536, 0.4989, 0.3623], ["Ge", 0.125, 0.125, 0.3173], ["Ge", 0.375, 0.375, 0.3173], ["Ge", 0.125, 0.625, 0.3173], ["Ge", 0.375, 0.875, 0.3173], ["Ge", 0.625, 0.125, 0.3173], ["Ge", 0.875, 0.375, 0.3173], ["Ge", 0.625, 0.625, 0.3173], ["Ge", 0.875, 0.875, 0.3173], ["Ge", 0.0, 0.0, 0.272], ["Ge", 0.25, 0.25, 0.272], ["Ge", 0.0, 0.5, 0.272], ["Ge", 0.25, 0.75, 0.272], ["Ge", 0.5, 0.0, 0.272], ["Ge", 0.75, 0.25, 0.272], ["Ge", 0.5, 0.5, 0.272], ["Ge", 0.75, 0.75, 0.272], ["Ge", 0.125, 0.375, 0.2266], ["Ge", 0.375, 0.125, 0.2266], ["Ge", 0.125, 0.875, 0.2266], ["Ge", 0.375, 0.625, 0.2266], ["Ge", 0.625, 0.375, 0.2266], ["Ge", 0.875, 0.125, 0.2266], ["Ge", 0.625, 0.875, 0.2266], ["Ge", 0.875, 0.625, 0.2266], ["Ge", 0.0, 0.25, 0.1813], ["Ge", 0.25, 0.0, 0.1813], ["Ge", 0.0, 0.75, 0.1813], ["Ge", 0.25, 0.5, 0.1813], ["Ge", 0.5, 0.25, 0.1813], ["Ge", 0.75, 0.0, 0.1813], ["Ge", 0.5, 0.75, 0.1813], ["Ge", 0.75, 0.5, 0.1813], ["Ge", 0.125, 0.125, 0.136], ["Ge", 0.375, 0.375, 0.136], ["Ge", 0.125, 0.625, 0.136], ["Ge", 0.375, 0.875, 0.136], ["Ge", 0.625, 0.125, 0.136], ["Ge", 0.875, 0.375, 0.136], ["Ge", 0.625, 0.625, 0.136], ["Ge", 0.875, 0.875, 0.136], ["Ge", 0.9978, 0.0031, 0.0903], ["Ge", 0.2497, 0.2528, 0.0916], ["Ge", 0.0042, 0.4957, 0.0901], ["Ge", 0.2525, 0.7506, 0.0876], ["Ge", 0.5018, 0.9951, 0.089], ["Ge", 0.7501, 0.2491, 0.0891], ["Ge", 0.4972, 0.5011, 0.092], ["Ge", 0.7507, 0.746, 0.0889], ["Ge", 0.1156, 0.3608, 0.044], ["Ge", 0.376, 0.1281, 0.0473], ["Ge", 0.128, 0.8868, 0.0435], ["Ge", 0.3806, 0.6193, 0.0422], ["Ge", 0.6162, 0.375, 0.0466], ["Ge", 0.8774, 0.1273, 0.0418], ["Ge", 0.6198, 0.8625, 0.0416], ["Ge", 0.8774, 0.6148, 0.0432], ["Ge", 0.0072, 0.2288, 0.9853], ["Ge", 0.2379, 0.0321, 0.9999], ["Ge", 0.9871, 0.7686, 0.0027], ["Ge", 0.2622, 0.4749, 0.0021], ["Ge", 0.4784, 0.2661, 0.9991], ["Ge", 0.7604, 0.9796, 0.0013], ["Ge", 0.5255, 0.7102, 0.9928], ["Ge", 0.7327, 0.4972, 0.999], ["Lu", 0.2619, 0.7074, 0.6968], ["O", 0.7647, 0.4043, 0.9555], ["O", 0.5023, 0.2516, 0.8177], ["O", 0.8348, 0.6884, 0.7214], ["Si", 0.3091, 0.4783, 0.6196], ["Lu", 0.0524, 0.6548, 0.6074], ["O", 0.2973, 0.7831, 0.8745], ["O", 0.648, 0.615, 0.9728], ["Lu", 0.4134, 0.8939, 0.5397], ["O", 0.3329, 0.1671, 0.8874], ["Lu", 0.7846, 0.7366, 0.661], ["O", 0.3567, 0.357, 0.9789], ["Lu", 0.3024, 0.576, 0.8875], ["O", 0.7413, 0.8535, 0.79], ["O", 0.4139, 0.5442, 0.5959], ["O", 0.0991, 0.2423, 0.878], ["O", 0.2587, 0.2411, 0.6845], ["O", 0.5082, 0.9519, 0.8625], ["O", 0.0937, 0.9702, 0.6211], ["O", 0.0639, 0.3751, 0.6985], ["Lu", 0.4449, 0.2099, 0.638], ["Lu", 0.2108, 0.2947, 0.9262], ["Lu", 0.5659, 0.6339, 0.583], ["Lu", 0.22, 0.2187, 0.8282], ["O", 0.39, 0.0616, 0.682], ["O", 0.7293, 0.5322, 0.5657], ["O", 0.7921, 0.1244, 0.8694], ["O", 0.5729, 0.9736, 0.5157], ["O", 0.7925, 0.0577, 0.5832], ["O", 0.3421, 0.1613, 0.7565], ["O", 0.3172, 0.9688, 0.9599], ["O", 0.7089, 0.0216, 0.9515], ["O", 0.9504, 0.9232, 0.7452], ["O", 0.8733, 0.3376, 0.7998], ["O", 0.0758, 0.7919, 0.8128], ["Lu", 0.9345, 0.7257, 0.51], ["O", 0.9026, 0.8842, 0.8757], ["O", 0.222, 0.8251, 0.7455], ["Lu", 0.089, 0.7997, 0.8794], ["O", 0.626, 0.1757, 0.4843], ["Lu", 0.516, 0.5348, 0.6904], ["O", 0.5683, 0.0524, 0.6232], ["O", 0.6648, 0.076, 0.7985], ["O", 0.1599, 0.0483, 0.717], ["O", 0.282, 0.994, 0.8197], ["O", 0.2955, 0.9892, 0.5806], ["Lu", 0.0157, 0.5339, 0.9279], ["O", 0.5044, 0.7192, 0.811], ["O", 0.3721, 0.0616, 0.4993], ["O", 0.1593, 0.3626, 0.7868], ["O", 0.3232, 0.5162, 0.6709], ["Lu", 0.1221, 0.9626, 0.7802], ["O", 0.6834, 0.3182, 0.7519], ["O", 0.6755, 0.4799, 0.8247], ["O", 0.8782, 0.9107, 0.6492], ["O", 0.8632, 0.8598, 0.985], ["O", 0.5039, 0.8079, 0.593], ["Lu", 0.9977, 0.267, 0.7608], ["O", 0.7524, 0.4031, 0.4887], ["O", 0.2147, 0.3019, 0.5032], ["O", 0.077, 0.722, 0.6711], ["O", 0.8226, 0.4079, 0.7035], ["Lu", 0.9867, 0.5546, 0.7052], ["O", 0.6748, 0.3182, 0.5629], ["O", 0.4234, 0.4329, 0.7497], ["O", 0.986, 0.5062, 0.5081], ["Si", 0.7593, 0.2642, 0.7067], ["O", 0.6634, 0.8885, 0.6935], ["Lu", 0.2864, 0.1721, 0.549], ["Lu", 0.7745, 0.4899, 0.7667], ["Lu", 0.4655, 0.0506, 0.8046], ["O", 0.3042, 0.5982, 0.8164], ["Lu", 0.9052, 0.7658, 0.7796], ["O", 0.1088, 0.5914, 0.874], ["O", 0.4565, 0.1952, 0.5711], ["O", 0.9235, 0.1618, 0.9431], ["Lu", 0.7129, 0.2575, 0.822], ["Si", 0.6805, 0.4329, 0.5327], ["O", 0.8804, 0.2131, 0.5024], ["Lu", 0.1236, 0.5487, 0.804], ["Lu", 0.3291, 0.7962, 0.8013], ["O", 0.7558, 0.7333, 0.5002], ["O", 0.6541, 0.143, 0.7082], ["O", 0.864, 0.1707, 0.7259], ["O", 0.1276, 0.9761, 0.8909], ["Si", 0.2133, 0.8976, 0.6075], ["O", 0.1085, 0.6649, 0.4694], ["O", 0.9, 0.5864, 0.643], ["O", 0.0424, 0.3608, 0.9552], ["Lu", 0.0103, 0.3152, 0.5345], ["Lu", 0.246, 0.4055, 0.725], ["O", 0.4554, 0.7255, 0.6986], ["O", 0.2146, 0.5215, 0.9502], ["Lu", 0.4952, 0.5331, 0.8043], ["Lu", 0.1116, 0.3173, 0.6314], ["Lu", 0.7141, 0.9507, 0.8514], ["O", 0.6103, 0.5828, 0.7479], ["O", 0.33, 0.7851, 0.4953], ["Lu", 0.8271, 0.7726, 0.9222], ["O", 0.9566, 0.3762, 0.5957], ["O", 0.5596, 0.5031, 0.5126], ["Lu", 0.7974, 0.4269, 0.624], ["Lu", 0.7583, 0.0098, 0.7449], ["O", 0.4985, 0.5523, 0.8804], ["O", 0.2822, 0.8574, 0.651], ["Lu", 0.0458, 0.9075, 0.6841], ["O", 0.767, 0.2497, 0.6532], ["O", 0.9488, 0.5741, 0.7773], ["O", 0.9245, 0.7635, 0.5733], ["O", 0.0211, 0.7227, 0.9485], ["Lu", 0.9408, 0.9522, 0.5791], ["O", 0.0592, 0.1288, 0.8048], ["O", 0.1654, 0.5742, 0.7357], ["O", 0.1691, 0.5063, 0.6106], ["O", 0.8514, 0.5948, 0.9044], ["O", 0.5218, 0.3436, 0.6761], ["Lu", 0.9846, 0.0947, 0.88], ["Lu", 0.6862, 0.506, 0.892], ["O", 0.1122, 0.2043, 0.5765], ["Lu", 0.5888, 0.7757, 0.7503], ["O", 0.3046, 0.3901, 0.8759], ["Lu", 0.509, 0.2669, 0.7394], ["Lu", 0.7373, 0.0565, 0.6481], ["O", 0.4553, 0.7405, 0.9456], ["Lu", 0.5056, 0.7613, 0.8801], ["O", 0.9739, 0.9191, 0.5041], ["O", 0.1157, 0.1134, 0.4734], ["O", 0.465, 0.9074, 0.7651], ["Si", 0.2837, 0.1182, 0.7103], ["Lu", 0.3159, 0.9787, 0.893], ["Lu", 0.4784, 0.8974, 0.6567], ["Lu", 0.6294, 0.1298, 0.5572], ["O", 0.6817, 0.7835, 0.8852], ["O", 0.3053, 0.336, 0.6122], ["O", 0.6604, 0.3198, 0.8847], ["O", 0.6442, 0.6089, 0.6442], ["O", 0.5415, 0.2323, 0.9497], ["O", 0.1747, 0.783, 0.581], ["Lu", 0.7369, 0.2045, 0.9315], ["O", 0.1515, 0.1525, 0.9755], ["Lu", 0.4687, 0.2966, 0.8833]]}, "definitions": "The barrier for holes is the channel's valence edge less the insulator's, and that for electrons is the insulator's conduction edge less the channel's. By our own rule, the glass's valence edge passes over one filled level for every 20 anions, which in oxides usually puts it 0.2 to 0.7 eV under the highest, and with nitrogen can put it further. Its conduction edge passes over up to as many empty levels that are spread over fewer than ten atoms.", "run_times": ["r²SCAN and HSE06 on the channel's crystal in our DFT code (8 atoms): 44 s on 16 vCPUs (Intel Xeon).", "melt, quench and vibrations of the glass with PET-MAD, 6 runs (102 atoms): 2,100 to 2,197 s each on 4 vCPUs (AMD EPYC).", "r²SCAN relaxation of the glass in our DFT code, 6 runs (102 atoms): 210 to 1,377 s each on 16 vCPUs (AMD EPYC, Intel Xeon).", "levels of the glass in our DFT code, once with HSE06 and twice with dielectric-dependent PBE0, 6 runs (102 atoms): 785 to 1,165 s each on 16 vCPUs (AMD EPYC, Intel Xeon).", "melt and quench of the insulator on the channel with PET-MAD, 10 runs (229 atoms): 571 to 1,456 s each on 16 vCPUs (AMD EPYC, Intel Xeon).", "r²SCAN relaxation of the stack in our DFT code, 10 runs (229 atoms): 419 to 1,132 s each on 16 vCPUs (Intel Xeon)."]}